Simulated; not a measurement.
{"material": "amorphous SiO₂/largely crystalline HfO₂ with an oxide layer of 50% Ga and 50% In, at 10.9×10¹⁴ cations/cm²", "family": "thinner and thicker dipole layers between amorphous silica and largely crystalline hafnia", "design": {"dopant": "In", "codopant": "Ga", "share": 50, "cations": 12}, "added_cations_1e14_per_cm2": {"Ga": 5.44, "In": 5.44}, "method": "Learned potentials made this structure. NEP89 quenched the two films, and PET-MAD relaxed them, and then, with every mass set to 25 u, melted the middle of the stack at 5000 K, held it at 3200 K for 4.5 ps, cooled it to 1400 K in 9 ps and then to 100 K, and relaxed it. r²SCAN at 500 eV (PAW, Γ point, dipole correction) then relaxed it for up to 12 steps, towards 0.12 eV/Å. Atoms tagged 0 stayed where the potentials put them, and those tagged 2 moved as one body. The undoped stacks' and crystalline oxides' values were calculated beforehand in the DFT code, with the same PAW files. A threshold shift is the vacuum step of a blank, which is the same stack with a layer of HfO₂, less this stack's. The blank's layer has as many cations as this one. What HSE06 adds to the blank is taken from a blank with eight. No cell was tested for whether bonds still join the silica to the hafnia.", "check_against_measurements": "At this dose the method failed its check. With La, Al and Y, mean shifts from the blank were 0.37 V off, where predicting no shift gives 0.29, though the three came out in the measured order. From the stack with no layer, which wasn't the check's zero, they were 0.20 V off. The measured values were interpolated or scaled from other doses, and the other elements and quantities are unchecked at this one. No measured shift was compared for Ga. No measured shift was compared for In.", "limits": "There is no silicon channel, gate metal or fixed charge, and the layer was put at the interface by hand. The potentials have no explicit long-range electrostatics. PET-MAD's energies favour large dipoles more than r²SCAN's do, so it probably exaggerates differences between layers. The slab's free faces can set its gap. The melt's height is fixed by an assumed volume for each oxide, which the added thickness mostly repeats.", "note": "This is one small glass. Its step scatters from glass to glass by 0.6 to 1.2 V, depending on the layer, so only the mean of many is a prediction. A state's shares are as the DFT code divides it among the atoms, and another division would give other shares.", "zero_of_the_shifts": "The blank only adds HfO₂ to HfO₂, which should shift nothing, yet its vacuum step lies 0.41 ± 0.05 V from that of the stack with no layer, for an unknown cause. So the zero of these shifts is unsure by about that much, and those from the blank were mostly more negative than the measured ones. This layer's mean shift is negative from the blank and positive from the stack with no layer, so the calculation doesn't show which way it moves a threshold.", "threshold_shift_of_all_cells_V": {"mean": -0.045, "standard_error": 0.074, "cells": 126, "mean_from_the_stack_with_no_layer": 0.359}, "r2SCAN": {"vacuum_step_hafnia_less_silica_eV": -1.995, "slab_gap_eV": 3.329, "highest_filled_state_shares": {"O": 0.95, "Si": 0.02, "Hf": 0.0, "Ga": 0.01, "In": 0.01}, "lowest_empty_state_shares": {"O": 0.56, "Si": 0.04, "Hf": 0.05, "Ga": 0.07, "In": 0.28}, "threshold_shift_V": 0.167, "largest_force_left_eV_per_angstrom": 0.099, "dopants": {"Ga": {"effective_coordination_number": 4.13, "oxygen_bond_angstrom": 1.864, "share_of_its_oxygens_on_Si": 0.5, "share_of_its_oxygens_on_Hf": 0.41}, "In": {"effective_coordination_number": 4.86, "oxygen_bond_angstrom": 2.112, "share_of_its_oxygens_on_Si": 0.38, "share_of_its_oxygens_on_Hf": 0.54}}, "Si_O_Si_bridges": 38, "oxygens_on_one_Si": 20, "O_O_bonds": 0}, "structure_from_the_learned_potentials": {"cell_angstrom": [10.5, 10.5, 30.0], "elements": "O Si O O O O Si O O O Si O O O Si O O Si O Si O Si O O O Si O Si Si O Si Si O O O O Si O O O O O Si O O O O O Si Si Si Si O O O O O O O O Si O O Si Si Si O O Si O Si O O Hf O Hf Hf Hf Hf O Hf O Hf Hf O O Hf O Hf O Hf O Hf O O Hf O O O Hf O Hf O O O O O O O O O O Hf O O O O O O O O O O O Hf Hf Hf O Hf O O Hf O O O O Hf O Hf O Hf O O O O Ga In Ga Ga In O O Ga In O In Ga O O O O O O O O Ga O O O O In O In O", "tags": "010100001001101001000101011101000010001111011110110101011011111010010011112211221221121212112222111112212221122121222111122212211112121112222121111111111111111111111111111111", "positions_angstrom": [[2.121, 7.28, 5.266], [6.07, 8.732, 10.02], [10.264, 1.556, 8.001], [7.567, 9.828, 17.315], [2.691, 8.242, 7.756], [8.355, 8.876, 6.821], [4.831, 10.38, 6.15], [0.05, 10.174, 6.04], [3.832, 3.73, 16.304], [6.27, 8.581, 8.388], [0.687, 0.964, 6.777], [1.85, 9.892, 11.44], [1.513, 2.529, 9.831], [10.127, 7.461, 5.637], [0.49, 9.761, 12.393], [0.096, 8.623, 8.053], [5.405, 4.219, 6.416], [4.681, 5.029, 10.052], [1.073, 3.748, 7.606], [0.381, 2.865, 8.76], [3.674, 9.359, 5.571], [9.076, 4.054, 10.959], [3.021, 3.514, 5.743], [7.191, 9.765, 10.614], [0.8, 4.905, 5.282], [7.077, 6.109, 11.579], [9.234, 3.706, 15.678], [5.187, 6.323, 16.212], [0.868, 6.426, 5.85], [2.431, 3.94, 13.985], [1.425, 3.586, 6.031], [3.498, 0.993, 8.372], [4.831, 1.484, 5.676], [4.603, 10.494, 7.742], [2.82, 1.532, 14.9], [6.742, 6.724, 6.659], [9.913, 8.779, 6.591], [4.023, 2.496, 7.974], [3.525, 1.048, 9.988], [3.654, 6.217, 10.196], [7.006, 0.926, 12.567], [8.438, 5.57, 10.884], [6.857, 8.356, 6.903], [3.966, 3.596, 10.409], [0.123, 8.168, 12.615], [9.86, 3.804, 9.563], [6.468, 7.351, 10.778], [1.055, 6.288, 7.468], [2.356, 6.678, 11.017], [10.08, 7.273, 16.74], [1.317, 7.613, 8.358], [7.931, 10.132, 12.032], [0.813, 2.128, 5.628], [9.553, 10.407, 11.828], [2.126, 0.716, 7.52], [4.137, 9.959, 12.915], [2.404, 2.216, 12.174], [6.137, 9.443, 5.907], [7.893, 2.976, 10.929], [1.387, 7.394, 9.932], [3.388, 9.25, 11.688], [9.905, 3.924, 12.385], [5.858, 4.955, 11.229], [5.452, 5.758, 7.029], [3.085, 2.453, 13.642], [3.242, 7.932, 6.238], [4.287, 6.706, 6.422], [4.522, 9.108, 10.459], [4.372, 2.923, 6.431], [5.309, 5.519, 8.636], [2.867, 2.403, 10.64], [7.7, 9.02, 13.204], [6.196, 1.22, 19.308], [4.618, 5.62, 19.44], [2.55, 3.354, 22.713], [4.3, 4.768, 23.199], [2.456, 5.123, 15.75], [9.536, 3.294, 20.526], [4.3, 10.015, 23.212], [6.054, 5.88, 22.918], [5.671, 8.345, 20.681], [9.549, 3.35, 22.717], [0.8, 4.765, 23.199], [0.89, 5.662, 19.222], [1.672, 5.358, 11.536], [2.55, 0.628, 22.916], [8.076, 0.889, 18.566], [4.299, 8.641, 24.684], [0.908, 0.684, 19.158], [7.796, 3.392, 24.671], [4.26, 0.544, 19.181], [5.68, 3.862, 18.885], [9.551, 2.099, 24.301], [2.549, 8.602, 22.729], [4.297, 3.396, 24.67], [0.801, 10.013, 23.212], [6.236, 0.545, 15.12], [2.667, 4.787, 19.203], [0.767, 4.63, 21.029], [5.596, 3.061, 17.064], [3.973, 7.167, 20.562], [7.802, 4.766, 23.202], [0.8, 6.2, 24.73], [9.159, 6.814, 15.4], [4.301, 0.957, 24.729], [6.047, 3.355, 22.715], [6.048, 8.603, 22.729], [1.381, 3.612, 16.763], [7.771, 4.306, 21.065], [0.801, 0.956, 24.73], [0.803, 3.394, 24.669], [7.635, 8.912, 20.362], [2.55, 7.347, 24.308], [4.27, 1.964, 20.72], [7.806, 6.199, 24.732], [9.55, 0.622, 22.921], [6.052, 0.628, 22.918], [6.339, 6.73, 19.492], [6.255, 5.057, 16.252], [1.205, 0.751, 16.966], [0.746, 7.394, 20.097], [9.552, 5.878, 22.914], [9.548, 8.599, 22.727], [4.3, 6.201, 24.728], [6.22, 2.862, 20.643], [7.799, 10.013, 23.214], [6.051, 2.104, 24.299], [7.429, 2.209, 17.11], [2.613, 3.171, 20.569], [8.133, 1.841, 20.511], [0.793, 2.109, 20.668], [2.551, 2.104, 24.298], [9.689, 10.134, 18.951], [2.549, 5.88, 22.914], [0.805, 9.934, 21.068], [2.552, 2.006, 18.849], [7.041, 8.112, 18.102], [7.801, 0.954, 24.734], [9.552, 7.346, 24.308], [0.8, 8.641, 24.684], [6.052, 7.349, 24.31], [4.403, 4.448, 21.109], [7.796, 8.64, 24.685], [4.032, 6.247, 15.098], [5.408, 9.164, 18.844], [2.631, 2.064, 16.713], [9.665, 8.69, 20.483], [10.111, 3.475, 17.245], [5.377, 0.553, 13.542], [2.444, 8.596, 20.617], [2.531, 9.9, 19.012], [0.332, 8.488, 15.87], [0.455, 10.422, 15.536], [7.896, 5.141, 14.833], [4.283, 6.288, 17.569], [7.456, 9.373, 15.198], [0.955, 4.63, 12.971], [2.952, 7.725, 12.1], [9.053, 7.485, 17.956], [9.787, 4.563, 18.815], [7.004, 3.379, 14.175], [0.999, 5.878, 14.385], [7.21, 6.128, 13.164], [0.834, 6.288, 17.169], [0.919, 10.386, 13.808], [0.088, 7.449, 14.204], [4.687, 2.318, 13.231], [6.241, 7.629, 16.258], [4.33, 9.825, 21.103], [9.141, 0.244, 15.348], [8.073, 1.93, 15.08], [4.419, 1.427, 17.315], [6.414, 3.04, 12.239], [9.801, 2.111, 18.483]]}, "structure_after_r2SCAN": {"cell_angstrom": [10.5, 10.5, 30.0], "elements": "O Si O O O O Si O O O Si O O O Si O O Si O Si O Si O O O Si O Si Si O Si Si O O O O Si O O O O O Si O O O O O Si Si Si Si O O O O O O O O Si O O Si Si Si O O Si O Si O O Hf O Hf Hf Hf Hf O Hf O Hf Hf O O Hf O Hf O Hf O Hf O O Hf O O O Hf O Hf O O O O O O O O O O Hf O O O O O O O O O O O Hf Hf Hf O Hf O O Hf O O O O Hf O Hf O Hf O O O O Ga In Ga Ga In O O Ga In O In Ga O O O O O O O O Ga O O O O In O In O", "tags": "010100001001101001000101011101000010001111011110110101011011111010010011112211221221121212112222111112212221122121222111122212211112121112222121111111111111111111111111111111", "positions_angstrom": [[2.121, 7.28, 5.266], [6.032, 8.74, 9.995], [10.264, 1.556, 8.001], [7.488, 9.766, 17.194], [2.691, 8.242, 7.756], [8.355, 8.876, 6.821], [4.831, 10.38, 6.15], [0.05, 10.174, 6.04], [3.775, 3.684, 16.177], [6.27, 8.581, 8.388], [0.687, 0.964, 6.777], [1.806, 9.859, 11.342], [1.529, 2.531, 9.806], [10.127, 7.461, 5.637], [0.439, 9.734, 12.283], [0.096, 8.623, 8.053], [5.405, 4.219, 6.416], [4.667, 5.03, 10.04], [1.073, 3.748, 7.606], [0.381, 2.865, 8.76], [3.674, 9.359, 5.571], [9.018, 4.041, 10.924], [3.021, 3.514, 5.743], [7.132, 9.806, 10.557], [0.8, 4.905, 5.282], [7.058, 6.138, 11.557], [9.208, 3.686, 15.533], [5.117, 6.267, 16.049], [0.868, 6.426, 5.85], [2.354, 3.91, 13.938], [1.425, 3.586, 6.031], [3.498, 0.993, 8.372], [4.831, 1.484, 5.676], [4.603, 10.494, 7.742], [2.725, 1.489, 14.832], [6.742, 6.724, 6.659], [9.913, 8.779, 6.591], [4.023, 2.496, 7.974], [3.539, 1.042, 9.989], [3.605, 6.181, 10.18], [6.974, 0.946, 12.507], [8.406, 5.568, 10.867], [6.857, 8.356, 6.903], [4.0, 3.573, 10.44], [0.051, 8.145, 12.507], [9.854, 3.794, 9.563], [6.454, 7.377, 10.76], [1.055, 6.288, 7.468], [2.313, 6.652, 11.008], [10.035, 7.274, 16.639], [1.317, 7.613, 8.358], [7.896, 10.155, 11.955], [0.813, 2.128, 5.628], [9.516, 10.418, 11.732], [2.126, 0.716, 7.52], [4.076, 9.967, 12.843], [2.359, 2.185, 12.135], [6.137, 9.443, 5.907], [7.822, 2.982, 10.847], [1.362, 7.389, 9.929], [3.338, 9.225, 11.629], [9.825, 3.898, 12.362], [5.832, 4.996, 11.223], [5.452, 5.758, 7.029], [3.021, 2.432, 13.6], [3.242, 7.932, 6.238], [4.287, 6.706, 6.422], [4.473, 9.073, 10.412], [4.372, 2.923, 6.431], [5.309, 5.519, 8.636], [2.869, 2.394, 10.624], [7.681, 9.034, 13.114], [6.134, 1.164, 19.158], [4.53, 5.556, 19.265], [2.465, 3.285, 22.555], [4.216, 4.699, 23.04], [2.414, 5.133, 15.677], [9.456, 3.248, 20.369], [4.215, 9.946, 23.054], [5.97, 5.811, 22.76], [5.59, 8.285, 20.522], [9.464, 3.281, 22.559], [0.715, 4.696, 23.04], [0.81, 5.611, 19.084], [1.618, 5.333, 11.515], [2.465, 0.559, 22.758], [8.007, 0.856, 18.403], [4.214, 8.572, 24.526], [0.834, 0.643, 19.012], [7.712, 3.323, 24.513], [4.206, 0.479, 19.018], [5.607, 3.811, 18.724], [9.466, 2.03, 24.142], [2.465, 8.533, 22.57], [4.212, 3.327, 24.511], [0.716, 9.944, 23.054], [6.193, 0.536, 15.034], [2.588, 4.742, 19.064], [0.674, 4.578, 20.879], [5.54, 3.006, 16.899], [3.893, 7.103, 20.393], [7.717, 4.697, 23.044], [0.715, 6.131, 24.571], [9.11, 6.812, 15.315], [4.216, 0.888, 24.571], [5.963, 3.286, 22.556], [5.963, 8.534, 22.571], [1.322, 3.618, 16.683], [7.687, 4.258, 20.91], [0.716, 0.886, 24.572], [0.718, 3.325, 24.511], [7.55, 8.864, 20.219], [2.466, 7.278, 24.15], [4.194, 1.899, 20.567], [7.721, 6.13, 24.574], [9.465, 0.554, 22.763], [5.968, 0.559, 22.76], [6.244, 6.676, 19.318], [6.194, 5.012, 16.137], [1.128, 0.744, 16.861], [0.663, 7.333, 19.96], [9.467, 5.809, 22.756], [9.464, 8.53, 22.569], [4.216, 6.132, 24.57], [6.138, 2.808, 20.483], [7.714, 9.944, 23.056], [5.966, 2.034, 24.141], [7.387, 2.181, 16.956], [2.543, 3.117, 20.415], [8.06, 1.796, 20.357], [0.719, 2.064, 20.526], [2.466, 2.035, 24.14], [9.607, 10.105, 18.816], [2.464, 5.811, 22.755], [0.722, 9.87, 20.917], [2.479, 1.972, 18.706], [6.964, 8.04, 17.946], [7.716, 0.885, 24.576], [9.467, 7.277, 24.15], [0.716, 8.572, 24.526], [5.967, 7.28, 24.152], [4.336, 4.389, 20.946], [7.711, 8.571, 24.527], [3.993, 6.188, 14.908], [5.337, 9.113, 18.693], [2.564, 2.064, 16.627], [9.58, 8.637, 20.315], [10.044, 3.443, 17.113], [5.328, 0.545, 13.467], [2.364, 8.536, 20.458], [2.458, 9.854, 18.866], [0.277, 8.492, 15.77], [0.416, 10.419, 15.42], [7.866, 5.125, 14.736], [4.148, 6.206, 17.376], [7.424, 9.367, 15.097], [0.883, 4.6, 12.936], [2.91, 7.706, 12.085], [9.008, 7.47, 17.863], [9.696, 4.542, 18.667], [6.954, 3.39, 14.046], [0.956, 5.884, 14.319], [7.187, 6.202, 13.14], [0.794, 6.298, 17.064], [0.881, 10.343, 13.699], [0.044, 7.453, 14.112], [4.629, 2.311, 13.206], [6.161, 7.575, 16.123], [4.25, 9.757, 20.953], [9.101, 0.25, 15.269], [8.044, 1.926, 14.904], [4.356, 1.387, 17.184], [6.31, 3.036, 12.128], [9.73, 2.084, 18.352]]}, "run_times": ["melt and quench of 2 cells with the learned potential PET-MAD, 64 runs (174 atoms): 2,272 to 5,808 s each on 4 vCPUs (AMD EPYC, Intel Xeon).", "r²SCAN relaxation, 127 runs (174 atoms): 98 to 1,355 s each on 16 vCPUs (AMD EPYC, Intel Xeon).", "HSE06 single point, 4 runs (174 atoms): 565 to 763 s each on 16 vCPUs (AMD EPYC)."]}